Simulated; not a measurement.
{"formula": "LaTe2S", "space_group": "Cmcm", "property": "one free layer's structure and bands, and the energy to peel it off the crystal", "method": {"name": "r²SCAN+rVV10", "program": "dft", "known_error": "In our tests its exfoliation energies lay within the wide scatter of measurements for three crystals and 35% under the one measurement for a fourth, and of gapless layers only graphene has been compared, whose work function it put 0.3 eV too low."}, "notes": ["The layer's values leave out spin–orbit coupling.", "The shortest contact between the crystal's layers is Te–Te.", "The layer was relaxed with about 14 Å of vacuum between its images, keeping its symmetry, and wasn't tested for distortions or unstable vibrations. Its cell is converged to about 0.3% by its stress, with any steps made between relaxations in fixed cells.", "The space group and the ground state are the bulk crystal's, as are the sizes of the errors in the later notes, though their warnings about the method hold for the layer too."], "values": {"exfoliation_energy_meV_per_Å2": 24.0, "exfoliation_energy_meV_per_atom": 54, "layer_band_gap_eV": 0.0, "layer_states_at_fermi_level_per_eV_per_atom": 0.16, "layer_work_function_eV": 4.85, "layer_magnetic_order": "none", "layer_thickness_between_outermost_nuclei_Å": 8.86, "layer_strain_when_freed_percent": {"least": -0.2, "greatest": 0.2}, "layer_spacing_in_the_crystal_Å": 12.63, "shortest_contact_between_layers_Å": 4.32}, "structure": {"free_layer": {"layer_group_in_its_standard_setting": "p4/nmm", "cell": {"a": 4.262, "b": 4.262, "gamma": 90.0}, "columns": ["element", "x", "y", "height_Å"], "atoms": [["La", 0.0, 0.0, -1.726], ["La", 0.5, 0.5, 1.726], ["Te", 0.0, 0.5, -4.43], ["Te", 0.5, 0.0, -4.43], ["Te", 0.0, 0.5, 4.43], ["Te", 0.5, 0.0, 4.43], ["S", 0.5, 0.5, -1.151], ["S", 0.0, 0.0, 1.151]], "relaxed_in": "r²SCAN+rVV10"}, "bulk_crystal": {"cell": {"a": 4.27, "b": 25.263, "c": 4.255}, "sites": [["La", "4c", 0, 0.1817, 0.25], ["Te", "4c", 0, 0.5746, 0.25], ["Te", "4c", 0, 0.9255, 0.25], ["S", "4c", 0, 0.2955, 0.25]], "relaxed_in": "r²SCAN+rVV10", "starting_structure": "a calculated one from the Open Quantum Materials Database"}}, "ground_state": {"method": "r²SCAN+rVV10", "program": "dft", "energy_above_hull_meV_per_atom": 0, "magnetic_order": "none"}, "run_times": {"this_property": ["r²SCAN+rVV10 single point, 5 runs (8 atoms): from 17 s (169 k-points, spin-polarised, cell with vacuum) to 37 s (1,014 k-points) on 16 vCPUs (AMD EPYC), summing to 1.9 min.", "r²SCAN+rVV10 single point, 2 runs (8 atoms, 169 k-points, cell with vacuum): 20 to 22 s each on 4 vCPUs (AMD EPYC).", "r²SCAN+rVV10 relaxation in a fixed cell (8 atoms, 169 k-points, cell with vacuum, 3 steps): 12 s on 16 vCPUs (AMD EPYC).", "r²SCAN+rVV10 single point with band energies (8 atoms, 169 k-points, bands at 75 k-points, cell with vacuum): 11 s on 16 vCPUs (AMD EPYC).", "Together these used 39 vCPU-minutes."]}}